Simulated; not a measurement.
{"film": "amorphous In–Ga–Zn oxide (In:Ga:Zn = 1:2:1)", "defect": "one added H", "series": "Added H atoms in amorphous In–Ga–Zn oxide (In:Ga:Zn = 1:2:1), from site to site", "method": "Plane-wave PAW DFT in our DFT code, at the one k-point (¼, ¼, ¼) and at the film's own fixed lattice. r²SCAN found the structures, with the middle of a smooth cutoff at 330 eV in the searches and then at 540 eV. HSE06, DD-PBE0 and HISS are single points at those structures, at 510 eV. DD-PBE0 has 1/ε∞ = 0.287 of exact exchange, by the film's calculated ε∞, and HISS is a double range-separated hybrid. An even number of electrons was relaxed without spin, and then tested for a lower magnetic state in r²SCAN, but in the hybrids only at saddles with a narrow gap. \"HSE06, relaxed\" is no single point, but has each structure converged again in HSE06. At each charge DFT relaxed starting structures about the site, and for a full shell that stayed there a learned potential proposed more. The lowest form at the site was taken, which needn't be the lowest in the cell. Where hops were searched, it then settled, step by step, into any lower minimum that it reaches with its electrons kept, either over less than 0.2 eV or, if that minimum is no hop away, by a way no higher than its lowest hop. Values are for the settled form unless they say otherwise. H was searched throughout one sphere, of radius 3.5 Å about an O, so its forms lie at different places. At +1 it's a hydroxyl. At −1 it was searched as H⁻ on metal, and separately as a hydroxyl beside two electrons that metals trap within 4.2 Å of the H, and a level takes the lower of those in each method unless it says otherwise. That second search mostly began by drawing two metals together as the O between them made way. It had no learned potential, hops or settling, so how fast its form arises is unknown, and charge 0 wasn't started from it. A formation energy has the Fermi level at the conduction edge, counts O from ½O₂ and H from ½H₂ at rest, and has Kumagai and Oba's correction for a charge's images. A level (q/q′) is the Fermi level at which those charges tie. Levels are counted from the same method's conduction edge in the perfect cell, with its atoms at rest, so a negative one is in the gap and a positive one in the band. That edge is at Γ, from a 2×2×2 mesh. Electrons that spread over more than a quarter of the atoms are the band's, and give no value. Atoms' shares and charges, lengths and harmonic wavenumbers are r²SCAN's. A free energy adds the ideal gas and three modes for each atom that comes or goes, and no other change in the film's vibrations or edges. To see whether the glass itself had relaxed, each full shell's form was undone, with any missing O put back in the best of up to 25 holes. A form one hop away wasn't, and may include such a gain. It's the end of one of the lowest few hops, and others may end lower. In, Ga and Zn count as bonded to O within 2.65, 2.35 and 2.5 Å, and to H within 2.45, 2.2 and 2.25. A bond to O is broken or made if it passes that by 0.15 Å on both sides. Coordinates are in Å from the O, the vacant site, the H or the middle of two H.", "film's_making": "The film is modelled by 8 cubic, periodic and stoichiometric cells of 171 atoms, with no surface and no hydrogen of their own. A learned potential cooled each from a melt, at 10 K/ps from 1,900 to 700 K, at no pressure. r²SCAN relaxed the cells to zero pressure, though a cube keeps a shear stress of about 1 GPa, and aged them: it put a vacancy (neutral, and +2) or a proton at each O, or a hydride beside each metal atom, relaxed, undid that and relaxed again, and kept any form that was over 0.04 eV lower with no O–O or metal–metal bond. A wider search can still find lower ones. A sputtered or ALD film isn't made so, and its structure may differ.", "known_errors": "At 34 sites r²SCAN's search was repeated with twice the effort and another seed. Of their 60 forms, 49 kept their energy within 0.05 eV. Seven came out lower, by up to 0.4 eV (about 30% of r²SCAN's gap), and four higher, by up to 0.75. Forms in five compositions were relaxed again in cells eight times as large, in r²SCAN at the lower cutoff and with no new search. Some bare vacancies then gave their electrons to the band, and fell by 0.4 to 1.5 eV (30% of r²SCAN's gap or more), so the small cell can hold forms that a film wouldn't. They were all three neutral ones whose filled level lay within 0.3 eV of the conduction edge, three of 13 from there to 0.7, and seven of nine at +1 within 0.6, but none of 13 deeper forms. With electrons kept at the defect, 39 levels moved by 0.05 eV (root mean square; 4% of that gap), and 81 formation energies by 0.06, but 20 others, in which more than five atoms move over 0.5 Å, by 0.18 (15%). At the same structures, 16 r²SCAN levels differed in VASP by 0.04 eV, and 40 formation energies by 0.07 (root mean squares; 3 and 5% of the gap). From each method's conduction edge, 29 levels lay on average 0.57 eV higher in r²SCAN than in the RPA with G₀W₀'s edge, and 0.40 higher in HSE06 (19 and 14% of G₀W₀'s gap). DD-PBE0's and HISS's differed from the RPA's by 2 and 5% of it (root mean squares), though their gaps are 17% wider. Those tests were made before the hydroxyl was searched at −1. With about twice the starts its energy stayed within 0.05 eV at 17 of 24 sites, fell at six, by up to 0.3 eV (about 25% of r²SCAN's gap), and rose at one, by 0.4. A site then also starts from the whole cell's other minima, which lowered about one in eight, by a median of 0.3 eV and up to 1.2. Others may be missed by as much. In cells eight times as large, 20 forms with two electrons trapped beside one H were relaxed again too. Five of the nine whose filled level lay over r²SCAN's conduction edge or within 0.3 eV of it gave them to the band, but none of 11 deeper ones. With their electrons kept, their levels moved by 0.05 eV (root mean square; 3% of r²SCAN's gap). With the hydroxyl, 13 r²SCAN levels differed in VASP by 0.02 eV (2% of the gap), and 11 lay on average 0.57 eV over the RPA's, HSE06's 0.36 over, DD-PBE0's 0.04 under and HISS's 0.06 over (19, 12, 1 and 2% of G₀W₀'s gap). The correction for images puts its whole charge at the H, which by a model of two point charges lowers its level by about 0.02 eV.", "lab_check": "We found no measured thermodynamic level or formation energy of this defect in an amorphous film, so those and their trends with composition are unchecked. r²SCAN and HSE06 make H a shallow donor in crystalline ZnO, In₂O₃ and β-Ga₂O₃, as H or muonium is observed to be, while DD-PBE0 and HISS put its (+1/−1) level 0.3 eV under β-Ga₂O₃'s conduction edge. In dense amorphous InGaZnO₄ each method makes the lowest H⁺ stabler than the lowest H⁻ up to the conduction edge, in all eight cells, and in HSE06 no neutral atom was stable at any of 58 sites, as measured carriers and muons imply. A hydroxyl beside two trapped electrons, which was searched after that check, is stabler than the cell's lowest H⁺ at the edge in one of them in DD-PBE0 and HISS, and in none in r²SCAN or HSE06. With no bar set, H⁻'s filled level there (at the 50 or so sites where it stood out from the valence band) was on average 27% shallower in HSE06 than a measured state that grows with H but may be OH's, and 3 to 6% deeper in HISS and DD-PBE0. Five of hydrogen's harmonic wavenumbers in crystalline ZnO and In₂O₃ were 5.3% from measured ones in r²SCAN (root mean square, with the stretches' anharmonicity taken out), which just misses our bar of 5%. HSE06's gap of amorphous InGaZnO₄ is 21% under measured ones, and DD-PBE0's and HISS's are 8 to 9% over.", "cell": {"atoms": "In18 Ga36 Zn18 O99", "side_Å": 13.02, "film's_density_g/cm³": 5.66}, "site": "cell 6, site 161, an O that was chosen at random, apart from its cell's others", "cell's_gap_eV": {"r²SCAN": 1.63, "HSE06": 2.75, "DD-PBE0": 3.81, "HISS": 3.72, "HSE06, relaxed": 2.82}, "calculated_static_permittivity_in_the_correction": 12.2, "charges": [{"charge": "+1", "starting_structures": "53, of which 5 went to another place or bonding", "hydrogen_is": "a hydroxyl", "hydrogen": [{"nearest_O_Å": 0.976, "next_O_Å": 2.12, "between_those_O_Å": 3.06, "nearest_O's_metals": "Ga at 1.89 Å (5 O), Zn at 2.00 Å (4 O)", "Bader_charge_e": 0.61}], "from_the_chosen_site_Å": 1.43, "film's_change": {"furthest_move": "O by 0.59 Å", "move_over_0.5_Å": "1 O and 1 In", "bonds_broken": "1 In–O"}, "atoms_within_3.5_Å_xyz": "H 0.00 0.00 0.00; O 0.05 0.79 0.57; O -0.27 -1.22 -1.72; Ga -1.32 1.97 0.03; Zn 0.13 0.38 2.52; O 2.49 -0.74 -0.60; Ga 1.48 -0.82 -2.15; O -2.01 1.22 -1.61; O 1.03 0.85 -2.85; Ga -1.32 -2.70 -1.41; In 3.25 0.96 0.30; O 1.35 -1.04 2.97; Zn -3.32 0.04 -0.87; O -3.03 1.40 0.85; O -0.30 3.24 -1.20", "H's_wavenumbers_cm⁻¹": [3538, 995, 765], "formation_energy_eV": {"r²SCAN": -0.73, "HSE06": -0.55, "DD-PBE0": -0.12, "HISS": -0.22, "HSE06, relaxed": -0.52}, "of_which_the_images'_correction_in_r²SCAN_eV": 0.12, "to_add_for_a_free_energy_eV": {"for its H, against 0.05 bar of H₂": {"100 °C": 0.45}}}, {"charge": "0", "searched_without": "any start from the hydroxyl beside trapped electrons, which with one electron may be a form too, and the lowest", "starting_structures": "2, of which 1 gave electrons to the conduction band", "hydrogen_is": "H on metal", "hydrogen": [{"nearest_O_Å": 2.176, "its_metals": "Zn at 1.94 Å (4 O)", "Bader_charge_e": -0.06}], "from_the_chosen_site_Å": 2.1, "film's_change": {"furthest_move": "Zn by 0.95 Å", "move_over_0.5_Å": "1 Zn and 1 In", "bonds_broken": "2 In–O and 1 Zn–O", "bonds_made": "1 In–O and 2 Zn–O"}, "formation_energy_eV": {"r²SCAN": 2.12, "HSE06": 2.31, "DD-PBE0": 2.32, "HISS": 2.38}}, {"charge": "−1", "searched_as": "H⁻ on metal", "starting_structures": "45, of which 8 went to another place or bonding and 2 gave electrons to the conduction band", "hydrogen_is": "H on metal", "hydrogen": [{"nearest_O_Å": 2.577, "its_metals": "Ga at 1.61 Å (4 O)", "Bader_charge_e": -0.44}], "from_the_chosen_site_Å": 3.17, "film's_change": {"furthest_move": "Zn by 0.98 Å", "move_over_0.5_Å": "1 Zn and 2 In", "bonds_broken": "2 In–O and 1 Zn–O", "bonds_made": "1 In–O and 2 Zn–O"}, "atoms_within_3.5_Å_xyz": "H 0.00 0.00 0.00; Ga -0.86 -0.29 1.33; O -0.62 1.44 2.04; O -0.10 -2.35 -1.17; O 0.41 -1.68 2.00; O -2.62 -0.23 0.48; Zn 1.12 2.02 1.41; Ga -0.45 -1.08 -2.44; Zn 1.00 -2.75 0.49; O 0.67 0.29 -2.94; O 2.32 0.58 1.98; O -2.02 -0.12 -2.37; O 1.52 2.82 -0.33; Zn -2.15 1.75 -1.74; Ga 1.74 -0.89 2.90", "H's_wavenumbers_cm⁻¹": [1706, 742, 712], "highest_filled_Kohn–Sham_level_with_over_8%_on_H,_where_near_or_over_the_valence_edge_eV": {"r²SCAN": -1.18, "HSE06": -2.04, "DD-PBE0": -3.06, "HISS": -2.83, "HSE06, relaxed": -2.04}, "formation_energy_eV": {"r²SCAN": 1.17, "HSE06": 1.02, "DD-PBE0": 0.58, "HISS": 0.78, "HSE06, relaxed": 0.98}, "of_which_the_images'_correction_in_r²SCAN_eV": 0.16, "to_add_for_a_free_energy_eV": {"for its H, against 0.05 bar of H₂": {"100 °C": 0.31}}}, {"charge": "−1", "searched_as": "a hydroxyl beside two trapped electrons", "starting_structures": "95, of which 31 gave electrons to the conduction band, 16 went to another place or bonding and 2 trapped their charge elsewhere in the film", "hydrogen_is": "a hydroxyl", "hydrogen": [{"nearest_O_Å": 0.969, "next_O_Å": 1.99, "between_those_O_Å": 2.72, "nearest_O's_metals": "Ga at 1.96 Å (5 O), Zn at 2.06 Å (3 O)", "Bader_charge_e": 0.6}], "trapped_electrons": {"of_the_highest_filled_level": "In with 4 O has 23% (and gains 0.77 e), Zn with 3 O has 15% (and gains 0.27 e)", "closest_of_those_metals": "In–Zn at 2.74 Å, against 3.35 in the perfect film"}, "from_the_chosen_site_Å": 2.72, "film's_change": {"furthest_move": "O by 3.35 Å", "move_over_0.5_Å": "7 O, 4 Zn, 3 Ga and 2 In", "bonds_broken": "5 In–O, 2 Ga–O and 5 Zn–O", "bonds_made": "3 In–O, 2 Ga–O and 4 Zn–O"}, "atoms_within_3.5_Å_xyz": "H 0.00 0.00 0.00; O -0.73 0.38 0.51; O 0.24 -0.23 -1.96; Zn -1.94 1.29 -0.90; Ga -1.07 -1.46 -1.75; Ga -1.53 -0.42 2.11; O -0.73 -2.63 -0.39; Zn 0.55 1.82 2.15; O 1.05 2.72 0.47; Ga 1.81 0.52 -2.41; O -0.19 -1.70 2.55; O -2.60 -0.44 -1.63; O 1.75 0.37 2.68; O 3.01 0.66 -1.01; Zn 0.41 -3.01 1.23; O -1.22 1.28 2.83", "H's_wavenumbers_cm⁻¹": [3652, 845, 714], "trapped_electrons'_Kohn–Sham_level_eV": {"r²SCAN": -0.09, "HSE06": -0.6, "DD-PBE0": -1.49, "HISS": -1.01, "HSE06, relaxed": -0.87}, "formation_energy_eV": {"r²SCAN": 1.38, "HSE06": 1.17, "DD-PBE0": 0.79, "HISS": 1.15, "HSE06, relaxed": 1.12}, "of_which_the_images'_correction_in_r²SCAN_eV": 0.16, "relaxed_at_+1,_in_r²SCAN_at_the_lower_cutoff": {"over_the_form_given_at_+1_eV": 1.28, "film's_furthest_atom_from_its_first_place_Å": 3.43}}], "level_(+1/−1)_from_the_conduction_edge_eV": {"r²SCAN": 0.95, "HSE06": 0.79, "DD-PBE0": 0.35, "HISS": 0.5, "HSE06, relaxed": 0.75}, "that_level_with_each_form_at_−1_eV": {"searched as H⁻ on metal": {"r²SCAN": 0.95, "HSE06": 0.79, "DD-PBE0": 0.35, "HISS": 0.5, "HSE06, relaxed": 0.75}, "searched as a hydroxyl beside two trapped electrons": {"r²SCAN": 1.05, "HSE06": 0.86, "DD-PBE0": 0.45, "HISS": 0.68, "HSE06, relaxed": 0.82}}, "stable_charge_at_the_conduction_edge,_before_any_hop": {"r²SCAN": "+1", "HSE06": "+1", "DD-PBE0": "+1", "HISS": "+1", "HSE06, relaxed": "+1"}, "those_methods_agree_on_it": true, "notes": ["At charge 0, relaxing in HSE06 led to another structure, with a move of 0.4 Å, so that has no value.", "In the second form at −1, in r²SCAN, the highest filled level lies over the conduction edge or within 0.3 eV of it, so in a larger cell the band may take its electrons.", "In the second form at −1, a start whose charge was trapped further off, and so doesn't count as this defect's, lay 0.1 eV lower in the search.", "In the second form at −1, the film doesn't go back once the defect is undone, but in r²SCAN stays 2.03 eV over where it began."], "note_on_the_runs": "A run of rough relaxations has up to four, with the time of all and the steps of the longest.", "run_times": ["rough r²SCAN relaxations of a search, in our DFT code, 32 runs (171 to 172 atoms): 49 to 639 s each on 8 vCPUs (AMD EPYC).", "relaxations with a learned potential, and not DFT, 2 runs (172 atoms): 6 to 7 s each on one shared H100.", "r²SCAN relaxation and single point, in our DFT code, 7 runs (171 to 172 atoms): 177 to 414 s each on 8 vCPUs (AMD EPYC, Intel Xeon).", "single points in HSE06, DD-PBE0, HISS, with the search for lower states, in our DFT code, 4 runs (171 to 172 atoms): 40 to 122 s each on one H200.", "HSE06 relaxation and single point, in our DFT code, 4 runs (171 to 172 atoms): 26 to 64 s each on one H200.", "r²SCAN force constants by finite differences, in our DFT code, 3 runs (172 atoms): 298 to 1,891 s each on 8 vCPUs (AMD EPYC, Intel Xeon).", "the molecule H₂ in each method, in our DFT code (2 atoms): 43 s on one H200.", "rough r²SCAN relaxations of a search, in our DFT code, 26 runs (171 to 172 atoms): 328 to 3,317 s each on 4 vCPUs (AMD EPYC, Intel Xeon).", "single points in HSE06, DD-PBE0, HISS, with the search for lower states, in our DFT code (172 atoms): 47 s on one H100.", "HSE06 relaxation and single point, in our DFT code (172 atoms): 38 s on one H100.", "single points in r²SCAN, HSE06, DD-PBE0, HISS, with the search for lower states, in our DFT code (171 atoms): 139 s on one H200.", "single points in HSE06, with the search for lower states, in our DFT code (171 atoms): 38 s on one H200."]}